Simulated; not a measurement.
{"step": "CH3CH(CH3)OH* → CH3CH(CH2)OH* + H*", "face": "Ru(0001)", "about": "Part of a network of reactions for the thermal atomic layer deposition of Ru on itself. The slab was cut from the crystal at rev-vdW-DF2's lattice (a = 2.711, c = 4.276 Å), and is 6.4 Å thick, with its lowest 50% of atoms held. In rev-vdW-DF2's tests of this slab with Cl, CO and an adatom, a finer k-mesh than the energies' moved an energy of adsorption by up to 0.01 eV (0.5%), a wider cell (where the site was the same) by 0.01 eV (0.6%), and more held layers by 0.07 eV (3.3%), where the percentages are of those energies' mean size.", "method": "Plane-wave PAW DFT in our DFT code. rev-vdW-DF2 made the structures and vibrations, from starts that learned potentials proposed, and r²SCAN+rVV10, optB88-vdW and RPBE are single points on those structures. optB88-vdW is close kin to rev-vdW-DF2, so their agreement shows little, and RPBE has no dispersion, so it binds large fragments too weakly. A star marks what is adsorbed. Each fragment is alone in its cell on a clean face, where a film that grows is crowded and rough. Energies are electronic, with no zero-point energy unless they say so. The slab is Ru64, with its lowest 32 atoms held, in a cell of 1.02 nm² by 25 Å, with a dipole correction. Its k-mesh is 2×2 shifted for structures and 3×3 shifted for energies, which are extrapolated from a Gaussian smearing of 0.2 eV. Each energy had a search for lower electronic states. rev-vdW-DF2's also tested for a magnet, and the other methods have spin only where it found one. Wavenumbers are with the slab held still, so by the reduced mass the stretch of a bond to one of its atoms is too low, by up to about half where that atom is much the lighter. Reactants and products are each at their lowest found, and apart, from runs that aren't among those timed here. Free molecules and solids were relaxed in rev-vdW-DF2 too, in cells and meshes of their own, and each method has one cutoff for them and the slab. Atoms count as bonded within 1.22 times the sum of their covalent radii plus 0.1 Å, and hollows of different stacking aren't told apart.", "search": "The learned potential PET-MAD began 18 scans and 40 guesses with the bonds half made, and refined the lowest, which it also tried at 24 other places. Another learned potential climbed from 32 copies of the lowest tops. DFT tried 3 of the lowest paths, and a lower one may exist. Moves between sites and conformers are taken to be faster than the step. One calculator jumped between all these structures, which is the likely cause of any warning on its trajectory's energy.", "known_errors": ["Against 15 barriers of small molecules on Ru, Rh, Ir and NiAl, derived from measurements (three are those of functionals that match molecular beams, one of them RPBE), the mean absolute error was 0.41 eV (46% of the mean size) in rev-vdW-DF2, 0.50 (55%) in r²SCAN+rVV10, 0.35 (39%) in optB88-vdW and 0.16 (18%) in RPBE. On average rev-vdW-DF2 put the 7 from the gas 0.56 eV (77%) too low, the 5 splittings on the surface 0.29 eV (31%) too low and the 3 recombinations 0.28 eV (22%) too high. In rev-vdW-DF2, 29 differences between them of over 0.2 eV (0.87 on average) were 58% off, and 86% had the right sign. So rev-vdW-DF2 missed our pass mark (0.2 eV and 25%, with differences under 50% off and 85% right in sign). RPBE met it. Trends between faces are barely tested. No measured case had a halogen, a precursor or a large ligand, or was on Mo or a silicide.", "A random 162 steps were searched again on PET-MAD alone, about three times as hard and from another seed. In rev-vdW-DF2 its top was over 0.1 eV lower (about 14% of a typical barrier) in 24, and that much higher in 11. Only 10 of the lower ones were converged saddles that lead to the products, and those were at most 0.5 eV lower.", "As a test of the program alone, VASP made r²SCAN+rVV10 single points on the same structures for 1099 steps of smaller fragments without spin. Its barriers differed from our DFT code's by a mean 0.004 eV (0.6% of their mean size), and by at most 0.03."], "outcome": "The top is a saddle that was converged on DFT's forces, with a negative curvature along its mode. DFT relaxations from its two sides gave the structures before and after it. Those could stop at 0.05 eV/Å, so either may be a shelf and no true minimum.", "top_above_the_reactants_eV": {"rev-vdW-DF2": 0.6, "r²SCAN+rVV10": 0.57, "optB88-vdW": 0.71, "RPBE": 0.86, "range": "0.29 eV, 42% of their mean size (0.14 eV without RPBE)"}, "top_above_the_free_molecule_eV": {"rev-vdW-DF2": -0.31, "r²SCAN+rVV10": -0.54, "optB88-vdW": -0.25, "RPBE": 0.84, "range": "1.38 eV, 285% of their mean size (0.29 eV without RPBE)", "signs": "differ, but only by RPBE's"}, "reaction_energy_eV": {"rev-vdW-DF2": -0.24, "r²SCAN+rVV10": -0.37, "optB88-vdW": -0.09, "RPBE": 0.12, "range": "0.49 eV, 239% of their mean size (0.28 eV without RPBE)", "signs": "differ, but only by RPBE's"}, "rates": {"about": "By transition-state theory, at kT/h over the highest in free energy of the top and the two sides, with no tunnelling, diffusion or count of equivalent paths. Where two fragments meet, a constant is per site, and is to be multiplied by both coverages. The adsorbate's atoms vibrate harmonically on a rigid slab, with imaginary modes and those under 50 cm⁻¹ raised to that, which understates the entropy of what is loosely bound.", "°C": [200, 300, 400], "forward": {"rev-vdW-DF2_zero_point_change_to_the_top_eV": -0.15, "rev-vdW-DF2_prefactor_over_the_top_at_300_°C_per_s": "1.0e+12", "log10_rate_constant_per_s": {"rev-vdW-DF2": [7.2, 8.1, 8.7], "r²SCAN+rVV10": [7.5, 8.3, 8.9], "optB88-vdW": [6.0, 7.1, 7.9], "RPBE": [4.4, 5.7, 6.7], "range": [3.1, 2.6, 2.2], "range_without_RPBE": [1.5, 1.2, 1.0]}}, "backward": {"rev-vdW-DF2_zero_point_change_to_the_top_eV": 0.0, "rev-vdW-DF2_prefactor_over_the_top_at_300_°C_per_s": "2.1e+13", "log10_rate_constant_per_s": {"rev-vdW-DF2": [4.3, 5.9, 7.1], "r²SCAN+rVV10": [3.3, 5.1, 6.4], "optB88-vdW": [4.7, 6.3, 7.4], "RPBE": [5.4, 6.8, 7.8], "range": [2.1, 1.7, 1.4], "range_without_RPBE": [1.4, 1.2, 1.0]}}, "from_the_gas": {"about": "Of an ideal gas that is trapped at every collision, and then either leaves or takes this step, on 15 sites a nm².", "collisions_per_site_and_s_at_10_Pa": [10000.0, 9500.0, 8700.0], "log10_chance_per_collision": {"rev-vdW-DF2": [-0.4, -0.9, -1.3], "r²SCAN+rVV10": [0.0, 0.0, -0.1], "optB88-vdW": [-0.8, -1.3, -1.7], "RPBE": [-12.4, -11.0, -9.9], "range": [12.4, 11.0, 9.8], "range_without_RPBE": [0.8, 1.3, 1.6]}}}, "in_rev-vdW-DF2": {"apart": {"CH3CH(CH3)OH*": "O to 1 Ru", "CH3CH(CH2)OH*": "C to 2 Ru; H to 1 Ru; O to 1 Ru", "H*": "H to 3 Ru"}, "along_the_path": {"before": {"eV_against_the_top_on_the_structures_mesh": -0.61, "parting_C7–H8_Å": 1.11, "bonded": "O to 1 Ru"}, "top": {"eV_against_the_top_on_the_structures_mesh": 0.0, "parting_C7–H8_Å": 1.52, "bonded": "C to 1 Ru; H to 1 Ru; O to 1 Ru"}, "after": {"eV_against_the_top_on_the_structures_mesh": -0.82, "parting_C7–H8_Å": 2.86, "bonded": "C to 2 Ru; H to 3 Ru; H to 1 Ru; O to 1 Ru"}}, "at_the_top": {"bonds_to_the_slab_Å": {"C7–Ru(s)": [2.31], "H8–Ru(s)": [1.7], "O11–Ru(s)": [2.22]}, "own_bonds_Å": {"C1–C5": 1.52, "C5–C7": 1.51, "C5–O11": 1.47}, "bader_charge_e": -0.12, "bader_charges_e": {"C1": 0.02, "C5": 0.43, "C7": -0.16, "O11": -1.04}, "work_function_eV": {"clean": 5.3, "with_it": 4.21}, "d_band_centre_of_the_bonded_atoms_when_clean_eV": -1.46, "largest_move_of_a_slab_atom_Å": 0.08, "wavenumbers_cm-1": "944i 42 90 113 137 192 235 260 346 411 462 513 550 716 808 901 961 1021 1062 1105 1143 1217 1290 1331 1357 1383 1437 1440 1723 2751 2939 2943 2983 3008 3027 3545", "structure_Å": "C1 0.00 0.00 4.36; H2 -0.10 -0.98 4.84; H3 -0.87 0.60 4.65; H4 0.91 0.49 4.74; C5 0.07 -0.17 2.85; H6 -0.87 -0.66 2.49; C7 1.28 -0.94 2.37; H8 0.83 -1.98 1.37; H9 1.42 -1.82 3.01; H10 2.19 -0.34 2.47; O11 0.13 1.16 2.24; H12 -0.66 1.68 2.51; Ru(s) 1.42 -1.06 0.08; Ru(s) 0.06 1.29 0.02"}}, "notes": ["No barrier was sought between the gas and its adsorbed state."], "run_times": ["a search for a fragment's poses with the learned potential PET-MAD (76 atoms): 499 s on 16 vCPUs (AMD EPYC).", "a search for a step's saddles with the learned potential PET-MAD (76 atoms): 491 s on 16 vCPUs (AMD EPYC).", "rev-vdW-DF2 search for a saddle and its ends in our DFT code, with the learned potential PET-MAD choosing the steps, 2 runs (76 atoms): 565 to 697 s each on 16 vCPUs (AMD EPYC).", "rev-vdW-DF2 relaxation of a slab in our DFT code (64 atoms): 29 s on 16 vCPUs (AMD EPYC).", "rev-vdW-DF2 single point on a slab in our DFT code, with a search for lower electronic states, 3 runs (64 to 76 atoms): 18 to 419 s each on 16 vCPUs (AMD EPYC).", "r²SCAN+rVV10 single point on a slab in our DFT code, with a search for lower electronic states, 2 runs (64 to 76 atoms): 115 to 216 s each on 16 vCPUs (AMD EPYC).", "optB88-vdW single point on a slab in our DFT code, with a search for lower electronic states, 2 runs (64 to 76 atoms): 35 to 64 s each on 16 vCPUs (AMD EPYC).", "RPBE single point on a slab in our DFT code, with a search for lower electronic states, 2 runs (64 to 76 atoms): 31 to 65 s each on 16 vCPUs (AMD EPYC).", "searches for saddles and their ends with a learned potential, and not DFT (76 atoms): 24 s on one shared H100.", "rev-vdW-DF2 force constants of an adsorbate by finite differences in our DFT code, 2 runs (76 atoms): 661 to 701 s each on 16 vCPUs (AMD EPYC)."]}